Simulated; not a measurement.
{"formula": "La2MgPd4P3", "space_group": "P-4m2", "property": "relaxed structure and formation energy", "method": {"name": "r²SCAN", "program": "dft", "known_error": "On compounds other than oxides and halides in our tests, it missed measured formation enthalpies by 0.06 eV per atom and volumes by 1.6% on average. Its competing phases and elements may have used any of our builds. Put on one zero, their energies agreed within 0.13 meV per atom in nine of ten, but about one magnetic run in fifty ended in another state."}, "notes": ["A learned potential took the relaxation's first steps, and DFT finished it. No distortion of lower symmetry was looked for, except any that an order of spins or orbitals brings, so the crystal may be unstable against one.", "The hull is built from a list of measured and predicted phases of these elements, in the same method. Most of those were relaxed by a learned potential and then loosely by DFT, which in a few left the potential's cell as it was.", "In our tests the cohesive energies of 22 transition metals missed by 0.4 eV per atom on average, and a compound carries its elements' errors in proportion.", "The states at the Fermi level are averaged over about 0.1 eV.", "A label such as Pd1 counts that element's sites, in the structure's order.", "Our list of phases has no other structure of this formula, so none was compared."], "structure": {"cell": {"a": 4.171, "c": 10.624}, "sites": [["La", "2g", 0, 0.5, 0.2682], ["Mg", "1a", 0, 0, 0], ["Pd", "1c", 0.5, 0.5, 0.5], ["Pd", "1d", 0, 0, 0.5], ["Pd", "2g", 0, 0.5, 0.8578], ["P", "1b", 0.5, 0.5, 0], ["P", "2g", 0, 0.5, 0.6328]], "relaxed_in": "r²SCAN", "before_relaxation": {"source": "a calculated one from the Alexandria database", "space_group": "P-4m2", "cell": {"a": 4.204, "c": 10.551}, "sites": [["La", "2g", 0, 0.5, 0.2683], ["Mg", "1a", 0, 0, 0], ["Pd", "1c", 0.5, 0.5, 0.5], ["Pd", "1d", 0, 0, 0.5], ["Pd", "2g", 0, 0.5, 0.8604], ["P", "1b", 0.5, 0.5, 0], ["P", "2g", 0, 0.5, 0.6336]]}}, "values": {"formation_energy_eV_per_atom": -1.038, "energy_above_hull_meV_per_atom": 114, "cohesive_energy_eV_per_atom": 4.65, "band_gap_eV": 0.0, "states_at_fermi_level_per_eV_per_atom": 0.46, "unenhanced_sommerfeld_coefficient_mJ_per_K2_per_mol_of_atoms": 1.09, "density_g_per_cm3": 7.37, "volume_Å3_per_atom": 18.48, "magnetic_order": "none", "dimensions_of_bonding": 3, "is_polar": false, "nearest_neighbours_Å": {"Pd–P": 2.39, "Mg–Pd": 2.57, "La–P": 3.13}, "neighbours": {"La": "6 P (4 at 3.13 and 2 at 3.53 Å), 8 Pd (4 at 3.23 and 4 at 3.24 Å) and 2 Mg at 3.53 Å [1 more P at 3.87 Å]", "Mg": "4 Pd at 2.57 Å, 4 P at 2.95 Å and 4 La at 3.53 Å", "Pd1 and Pd2": "4 P at 2.52 Å, 4 Pd at 2.95 Å and 4 La at 3.23 Å [PdP₄ tetrahedron]", "Pd3": "3 P (1 at 2.39 and 2 at 2.57 Å), 2 Mg at 2.57 Å and 4 La at 3.24 Å", "P1": "4 Pd at 2.57 Å, 4 Mg at 2.95 Å and 4 La at 3.53 Å [distorted PPd₄Mg₄La₄ cuboctahedron]", "P2": "5 Pd (1 at 2.39 and 4 at 2.52 Å) and 4 La at 3.13 Å"}, "lowest_mixture_of_other_formulas": [{"formula": "La2Pd4P3", "space_group": "I-4m2", "share_of_atoms": 0.643, "formation_energy_eV_per_atom": -1.188, "structure_is_by_analogy": true}, {"formula": "LaPdP", "space_group": "P6_3/mmc", "share_of_atoms": 0.171, "formation_energy_eV_per_atom": -1.442, "structure_is_from": "the Materials Project"}, {"formula": "MgPd", "space_group": "Pm-3m", "share_of_atoms": 0.114, "formation_energy_eV_per_atom": -0.717, "structure_is_from": "the Materials Project"}, {"formula": "Mg3P2", "space_group": "Ia-3", "share_of_atoms": 0.071, "formation_energy_eV_per_atom": -0.824, "structure_is_from": "the Materials Project"}], "energy_above_that_mixture_meV_per_atom": 114}, "notes_on_the_results": {"notes": ["Through its 6 P, La shares faces with 2 La, edges with 2 La, 2 Mg and 9 Pd, and corners with 8 La (La–P–La 131 to 141°), 4 Mg and 10 Pd. Through its 4 P, Mg shares edges with 4 La, 4 Mg and 4 Pd, and corners with 8 La, 4 Mg (Mg–P–Mg 180°) and 8 Pd. Through their 4 P, Pd1 and Pd2 each share edges with 4 La and 4 Pd, and corners with 8 La and 8 Pd (Pd–P–Pd 112 to 124°). Through its 3 P, Pd3 shares edges with 5 La and 2 Mg, and corners with 2 La, 4 Mg and 10 Pd (Pd–P–Pd 108 to 124°).", "The formation energy is relative to double hcp La, hcp Mg, fcc Pd (ferromagnetic in r²SCAN, unlike the real metal; the moments lower that metal by about 10 meV per Pd atom) and black P (measured enthalpies usually start from red P or else from white P, which lies higher).", "No lower state came from starting with parallel or opposed spins."]}, "run_times": {"relaxation_and_ground_state": ["The learned potential PET-MAD, first guess at the structure, which DFT may not use (10 atoms): 11 s on 4 vCPUs (AMD EPYC).", "r²SCAN single point, 9 runs (10 atoms): from 9 s (64 k-points, spin-polarised) to 21 s (486 k-points) on 4 vCPUs (AMD EPYC), summing to 2.2 min.", "r²SCAN single point, 3 runs (20 atoms, spin-polarised, light settings): from 35 s (98 k-points) to 46 s (128 k-points) on 16 vCPUs, summing to 2.0 min.", "r²SCAN relaxation (10 atoms, 196 k-points, 5 steps): 21 s on 4 vCPUs (AMD EPYC).", "r²SCAN single point with band energies (10 atoms, 256 k-points, bands at 126 k-points): 16 s on 16 vCPUs (Intel Xeon).", "Together these used 47 vCPU-minutes."]}}